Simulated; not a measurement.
{"formula": "PdGeO4", "space_group": "C2/m", "property": "Bader charges", "method": {"name": "r²SCAN+rVV10, with Bader's analysis of the density", "program": "our DFT code", "known_error": "In our tests on over 100 crystals, our DFT code's and VASP's mean charges of an element differed by 0.01 e in the median, and by about 0.3 e at most, in perchlorates, where our DFT code's match a calculation with all the electrons."}, "notes": ["Sites are numbered by element in the order of the structure's list, and are given only where an element's atoms differ by 0.05 e or more.", "A Bader charge is not an oxidation state: in a salt it's usually smaller, and in an alloy it also counts how the atoms share the space.", "Our own script averages the atoms' charges, and gives any maximum of the density on a bond between two like atoms of a non-metal or metalloid to those atoms.", "The remaining notes are on the crystal's structure and ground state.", "In our tests on compounds of Rh, Ir, Pd, Pt or Au with oxygen or a halogen, the gap in r²SCAN+rVV10 was typically 30 to 50% narrower than HSE06's, which may itself be too wide."], "values": {"mean_charges_e": {"Pd": 1.5, "Ge": 2.45, "O": -0.99}, "charges_of_unlike_sites_e": {"O1": -1.07, "O2": -0.9}, "mean_basin_volumes_Å3": {"Pd": 11.0, "Ge": 6.5, "O": 12.2}}, "structure": {"cell": {"a": 8.943, "b": 2.937, "c": 5.132, "beta": 101}, "sites": [["Pd", "2a", 0, 0, 0], ["Ge", "2d", 0, 0.5, 0.5], ["O", "4i", 0.1097, 0, 0.3792], ["O", "4i", 0.3891, 0, 0.1441]], "relaxed_in": "r²SCAN+rVV10", "starting_structure": "a calculated one from the Alexandria database"}, "ground_state": {"method": "r²SCAN+rVV10", "program": "our DFT code", "energy_above_hull_meV_per_atom": 95, "magnetic_order": "none"}, "run_times": {"this_property": ["Our DFT code, r²SCAN+rVV10 single point with Bader charges (6 atoms, 648 k-points): 14 s on 4 vCPUs (AMD EPYC)."]}}